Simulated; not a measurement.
{"formula": "MnNp2Cl8", "space_group": "C2/m", "property": "electric field gradients and quadrupole couplings", "method": {"name": "r²SCAN+U+rVV10 (U = 1.7 eV on Mn)", "program": "dft", "known_error": "In our tests on 74 crystals, none a known magnet or with a U, 83 quadrupole couplings lay typically 10% from the measured ones, but small ones can be far off, and in four salts with nearly degenerate d orbitals Fe's Mössbauer splittings were mostly 1.6 to 3 times too large."}, "notes": ["The gradients are for atoms at rest. Vzz is the tensor's principal value of largest size. A coupling is the size of eQVzz/h, for the isotope's tabulated quadrupole moment Q (Stone, IAEA, INDC(NDS)-0833, 2021). A site's number counts its element's sites in the structure's order.", "Spin–orbit coupling is left out, which can move the gradients at and beside Np. In our tests it moved some heavy elements' by next to nothing, and Bi's in Bi₂Se₃ by over half.", "The gradients are those of the magnetic state, whose order, uneven filling of the orbitals or slight distortion can give a site a gradient or an asymmetry that the structure's symmetry forbids. Where it makes a site's atoms differ, the largest is given. An NQR line leaves out the hyperfine field of that order, which would split it.", "The remaining notes are on the crystal's structure and ground state.", "A partly filled 5f shell has several states in r²SCAN, and a calculation can end in one that is up to 0.1 eV per atom above the lowest, with another gap and another ranking of the magnetic orders.", "The ground state's moments on neptunium are the spins alone, without the orbital moments that spin–orbit coupling brings. The real moments on neptunium, and their order, may be quite different, or they may vanish.", "r²SCAN puts the filled 5f levels of neptunium too high and the empty ones too low, so the real gap may be much wider than r²SCAN's, as it was by 1.5 to 2 eV in our tests of three dioxides.", "With spin–orbit coupling a gap in r²SCAN+U+rVV10 is usually too narrow, so it needn't be nearer the real one than the gap without.", "r²SCAN+U+rVV10 can choose the wrong magnetic order, or give one to a crystal that really has none."], "values": {"sites": {"Mn": {"Vzz_1e21_V_per_m2": 2.17, "asymmetry": 0.22, "isotope": "55Mn", "quadrupole_coupling_size_MHz": 17.4, "highest_NQR_line_MHz": 5.16}, "Np": {"Vzz_1e21_V_per_m2": null}, "Cl1": {"Vzz_1e21_V_per_m2": -5.42, "asymmetry": 0.11, "Vzz_axis": "at 86° to its shortest bond (to Np)", "isotope": "35Cl", "quadrupole_coupling_size_MHz": 10.7, "highest_NQR_line_MHz": 5.36}, "Cl2": {"Vzz_1e21_V_per_m2": -1.98, "asymmetry": 0.54, "Vzz_axis": "at 53° to its shortest bond (to Mn)", "isotope": "35Cl", "quadrupole_coupling_size_MHz": 3.92, "highest_NQR_line_MHz": 2.05}, "Cl3": {"Vzz_1e21_V_per_m2": -2.62, "asymmetry": 0.78, "Vzz_axis": "at 75° to its shortest bond (to Np)", "isotope": "35Cl", "quadrupole_coupling_size_MHz": 5.19, "highest_NQR_line_MHz": 2.85}, "Cl4": {"Vzz_1e21_V_per_m2": -4.65, "asymmetry": 0.43, "Vzz_axis": "at 58° to its shortest bond (to Mn)", "isotope": "35Cl", "quadrupole_coupling_size_MHz": 9.19, "highest_NQR_line_MHz": 4.73}}}, "structure": {"cell": {"a": 19.769, "b": 3.931, "c": 7.253, "beta": 94.21}, "sites": [["Mn", "2a", 0, 0, 0], ["Np", "4i", 0.3442, 0, 0.6761], ["Cl", "4i", 0.104, 0, 0.5313], ["Cl", "4i", 0.1285, 0, 0.0301], ["Cl", "4i", 0.2611, 0, 0.312], ["Cl", "4i", 0.4899, 0, 0.7716]], "relaxed_in": "r²SCAN+U+rVV10 (U = 1.7 eV on Mn)", "starting_structure": "a calculated one from the Alexandria database"}, "ground_state": {"method": "r²SCAN+U+rVV10", "program": "dft", "energy_above_hull_meV_per_atom": 48, "magnetic_order": "antiferromagnetic", "kind_of_order_is_decided_in_this_method": false}, "notes_on_the_results": {"notes": ["In 10²¹ V/m², Vzz comes out as −19.1 (asymmetry 0.42) at Np. That isn't given as a value, since the f shell may be partly filled, and this calculation can't be relied on for which of its orbitals are filled.", "By Löwdin's projections, Cl1's p orbital along the axis of Vzz holds 1.85 electrons, and the two across it 1.75 each on average; Cl3's p orbital along the axis of Vzz holds 1.84 electrons, and the two across it 1.77 each on average; Cl4's p orbital along the axis of Vzz holds 1.89 electrons, and the two across it 1.83 each on average. These counts move charge from anions to cations, so they compare only between sites with like neighbours, and to about 0.03 electron. In our tests an imbalance of under 0.2 electron followed the gradient poorly."]}, "run_times": {"this_property": ["r²SCAN+U+rVV10 single point with electric field gradients (22 atoms, 80 k-points, spin-polarised): 2.4 min on 16 vCPUs (Intel Xeon).", "r²SCAN+U+rVV10 single point (22 atoms, 80 k-points, spin-polarised): 2.2 min on 16 vCPUs (Intel Xeon).", "Together these used 73 vCPU-minutes."]}}